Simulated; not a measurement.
{"property": "adsorption energy", "adsorbate": "COS", "adsorbate_name": "carbonyl sulfide", "adsorbate_formula": "COS", "surface": "bare Rh(111)", "series": ["Adsorption of COS on the close-packed faces of bare metals, changing the metal"], "definition": "The energy of the slab with one adsorbate, less those of the relaxed clean slab and the free adsorbate, so that a negative one means binding. It has no zero-point, thermal or spin–orbit term.", "method": "Plane-wave PAW DFT, with a dipole correction and Gaussian smearing of 0.2 eV, extrapolated to none. r²SCAN+rVV10 relaxed the slabs at a cutoff of 570 eV with a shifted 2×2 mesh, and their energies are single points with a Γ-centred 3×3 mesh. rev-vdW-DF2 and vdW-DF2 each relaxed the lowest structure and its references again, with no search of its own (so a looser form may be lower in it) and with the slab scaled to its own lattice, at 510 eV (570 for vdW-DF2). The free adsorbate is in a box, at Γ with 0.01 eV of smearing. The DFT code's cutoffs are the middle of a smooth edge, and its single points have its search for lower electronic states. The slab's runs have no spin, though r²SCAN+rVV10 would lower the clean one's free energy at this smearing by 0.10 eV by making it magnetic, which is probably an artefact.", "slab": "The slab was cut from the bulk crystal, with 4 atomic layers. The lowest 2 are held at the bulk's places. Its cell has 64 Rh, and one adsorbate on one side, which is 1.01 per nm².", "search": "The learned potential PET-MAD with D3 and another learned potential proposed poses from 208 starts and 24 further moves. DFT took a few steps in 17 trials, and went on to relax 6. The search was for the whole molecule, and didn't look for its reactions, whose products may lie much lower. Starts were put in contact, so a barrier may lie between the gas and a structure here.", "known_errors": "Against 16 measured energies of NH₃ and small organic molecules on Cu, Ag, Au and Pt, r²SCAN+rVV10 failed our check. It missed them by 0.22 eV on average (31% of their mean), always binding too strongly, and changes between like cases by 0.22 eV (42%). The other methods' errors in the energies were 11% in rev-vdW-DF2, 34% in vdW-DF2 and 55% in RPBE (4 cases). Against the RPA on its own structures, on Cu, Ru, Mo and TiN, r²SCAN+rVV10 bound molecules more strongly by 0.42 eV on average (44%, in 38 cases), and atoms and radicals by 0.45 eV (12%, in 17). rev-vdW-DF2 did so by 21% and 13%. In 70 random cases, two searches that were at least as thorough as this one differed by over 0.05 eV in five (by up to 1.2 eV, or about 50%), and in a sixth only one of them found a minimum with the molecule whole. So a lower structure is missed in a few per cent or more. In 25 cases, 1.3 to 2 times the area moved the energy by 0.02 eV on average (1%), and 0.19 at most. On ten metallic faces two more held layers moved CO's and O's energies by 0.06 eV on average (2%), and by 0.13 at most.", "adsorption_energy_eV": {"r²SCAN+rVV10": -0.83, "rev-vdW-DF2": -0.68, "vdW-DF2": -0.37}, "agreement": "The 3 functionals agree on the sign. They span 0.46 eV, or 55% of r²SCAN+rVV10's value.", "lower_product_from_another_start": {"about": "So in r²SCAN+rVV10 the whole adsorbate is at best metastable. The barrier to this wasn't calculated and may be high, and other products may lie lower.", "binding": "It is split into CO (bonded to the surface's Rh) and S (bonded to the surface's Rh). Within the adsorbate 1 S–C bond opened.", "energy_from_the_same_zero_eV": {"r²SCAN+rVV10": -4.2, "rev-vdW-DF2": -3.88, "vdW-DF2": -2.77}}, "log10_of_the_desorption_rate_per_s": {"about": "Only an estimate, which takes the binding energy for the barrier. Its prefactor of 1e16 per second is assumed, and could be off by two or three powers of ten. Each 0.1 eV of error in the energy is about another, and r²SCAN+rVV10 mostly binds too strongly, so the true rate is probably higher, and may lie outside the range. A reaction may come first.", "150 °C": {"r²SCAN+rVV10": 6, "range_over_the_functionals": [6, 12]}, "300 °C": {"r²SCAN+rVV10": 9, "range_over_the_functionals": [9, 13]}}, "in_r²SCAN+rVV10": {"geometry": {"about": "A bond here is a distance within 0.4 Å of the sum of two covalent radii, or 0.3 Å with H.", "binding": "Its S is bonded to 1 Rh of the surface.", "bonds_to_the_surface": {"adsorbate S (which had bonds to 1 C) to surface Rh": {"ang": [2.31], "bond_index_ICOBI": [0.38]}}, "height_of_its_lowest_S_over_the_outermost_Rh_ang": 2.41, "its_most_changed_bonds_free_and_adsorbed_ang": {"S–C": [[1.557, 1.594]], "C–O": [[1.158, 1.154]]}, "largest_move_in_the_slab_but_for_H_ang": {"Rh": 0.12}, "shortest_distance_to_its_periodic_images_ang": 8.22}, "parts_of_the_energy_eV": {"straining_the_slab": 0.07, "straining_the_adsorbate": 0.04, "joining_the_two_in_those_shapes": -0.94}, "rVV10's_term_within_the_whole_eV": -0.29, "bader_charges_e": {"net_on_the_adsorbate's_atoms": 0.03, "at_its_closest_bonds_before_and_after": {"adsorbate S (which had bonds to 1 C)": [0.56, 0.5], "surface Rh": [-0.06, 0.0]}}, "dipole_of_the_free_adsorbate_debye": 0.8, "work_function_clean_and_covered_eV": [5.23, 4.86], "d_band_centre_of_the_clean_site_from_the_fermi_level_eV": {"Rh": -1.91}, "vibrations": {"about": "Harmonic and unscaled. The slab is fixed but for atoms bonded to the adsorbate (unless 6.5 or more times as heavy as their partner), so some modes are partly the slab's. The zero-point change is with all of it fixed. The adsorbed list has only modes with over 12% of their kinetic energy on the adsorbate. Modes against the surface are rough, and those under 100 cm⁻¹ aren't listed.", "free_per_cm": [2116, 891, 528, 527], "adsorbed_per_cm": [2054, 784, 444, 419, 230, 113], "change_of_zero_point_energy_on_adsorption_eV": 0.0}, "structure": {"about": "In Å, from the slab's nearest atom, with z along the outward normal.", "cell_ang": [[10.714, 0.0, 0.0], [-5.357, 9.279, 0.0], [0.0, 0.0, 23.0]], "adsorbate": ["O 2.30 -0.08 3.30", "C 1.24 -0.03 2.84", "S -0.26 0.04 2.30"], "nearest_atoms_of_the_slab": ["Rh 0.00 0.00 0.00", "Rh 2.70 0.00 -0.12", "Rh -2.71 0.00 -0.12", "Rh -1.35 2.34 -0.12", "Rh -1.35 -2.33 -0.12", "Rh 1.35 2.34 -0.12", "Rh 1.35 -2.33 -0.12", "Rh 4.02 -2.32 -0.12", "Rh 4.02 2.33 -0.12", "Rh 5.36 0.00 -0.12"]}}, "as_the_other_functionals_relaxed_it": {"rev-vdW-DF2": {"lattice_longer_by_percent": 0.6, "bond_from_its_S_to_Rh_ang": 2.34}, "vdW-DF2": {"lattice_longer_by_percent": 4.3, "bond_from_its_S_to_Rh_ang": 2.53}}, "orbital_levels_from_the_vacuum_eV": {"about": "An empty level within 1.2 eV of the vacuum is left out.", "r²SCAN+rVV10": {"free_adsorbate": {"highest_filled": -7.72, "lowest_empty": -1.66}}}, "runs_below": "They are those on the slab with its adsorbate, and any that ran out of memory. The references' had like inputs, and are left out with their warnings. The first steps were stopped after six on purpose, which the DFT code can call a failure.", "run_times": ["relaxations with a learned potential, and not DFT (67 atoms): 23 s on one shared H100.", "search for poses with the learned potential PET-MAD-S 1.6.0 and D3 (67 atoms): 594 s on 16 vCPUs (Intel Xeon).", "r²SCAN+rVV10 first steps from several poses in the DFT code, 5 runs (67 atoms): 413 to 1,011 s each on 8 vCPUs (AMD EPYC, Intel Xeon).", "r²SCAN+rVV10 relaxation, 3 runs (67 atoms): 62 to 395 s each on 8 vCPUs (AMD EPYC, Intel Xeon).", "r²SCAN+rVV10 forces at displaced structures, for vibrations, in the DFT code (67 atoms): 4,159 s on 8 vCPUs (Intel Xeon).", "r²SCAN+rVV10 single point, 3 runs (67 atoms): 263 to 631 s each on 8 vCPUs (AMD EPYC).", "rev-vdW-DF2 relaxation, 2 runs (67 atoms): 103 to 345 s each on 8 vCPUs (AMD EPYC, Intel Xeon).", "rev-vdW-DF2 single point, 2 runs (67 atoms): 124 to 249 s each on 8 vCPUs (AMD EPYC, Intel Xeon).", "vdW-DF2 relaxation, 2 runs (67 atoms): 214 to 414 s each on 8 vCPUs (AMD EPYC, Intel Xeon).", "vdW-DF2 single point, 2 runs (67 atoms): 94 to 112 s each on 8 vCPUs (AMD EPYC)."]}